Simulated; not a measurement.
{"formula": "Mg13Co", "space_group": "C2/m", "property": "magnetic ground state among collinear orders", "method": {"name": "r²SCAN", "program": "dft", "known_error": "On metals of V to Ni other than oxides and halides in our tests, it told rightly whether a magnet has a net moment or is an antiferromagnet in 82 of 96, made strong magnets' net moments 14% too large on average, and gave moments to 13 of 22 that have no magnetic order. Its competing phases and elements may have used any of our builds. Put on one zero, their energies agreed within 0.13 meV per atom in nine of ten, but about one magnetic run in fifty ended in another state."}, "notes": ["The moments are spins alone, and a site's is that within a sphere whose radius is about 0.4 of its atom's shortest bond.", "r²SCAN puts the magnetic metals Cr, Fe and Co too low in energy beside many of their compounds, so one that has been made can seem unstable, most of all where that element is among its competing phases.", "Plain r²SCAN's moments in the antiferromagnetic metals that we tested were about right where the measured ones are large, but 1 to 2 μB too high where those are about 2 μB or less. Plain r²SCAN also gives moments, small or large, to many metals that have no magnetic order."], "caution": "Some of these results are doubtful; see the notes after them.", "values": {"magnetic_order": "antiferromagnetic", "kind_of_order_is_decided_in_this_method": true, "net_moment_μB_per_formula_unit": 0.0, "site_moments_μB": {"Co": [1.29, -1.29]}, "list_of_orders": [{"order": "the ground state's order (spins opposed in none of the Co–Co pairs at 5.62 Å and all at 7.57 Å)", "energy_meV_per_magnetic_atom": -17.5}, {"order": "spins opposed in none of the Co–Co pairs at 5.62 Å and half at 7.57 Å", "energy_meV_per_magnetic_atom": -10.1}, {"order": "parallel spins", "energy_meV_per_magnetic_atom": 0}, {"order": "spins opposed in all of the Co–Co pairs at 5.62 Å and half at 7.57 Å", "energy_meV_per_magnetic_atom": 8.4}]}, "structure": {"cell": {"a": 12.356, "b": 8.732, "c": 5.615, "beta": 102}, "sites": [["Mg", "2a", 0, 0, 0], ["Mg", "4i", 0.2164, 0, 0.3744], ["Mg", "4i", 0.3874, 0, 0.0842], ["Mg", "8j", 0.0763, 0.2871, 0.3142], ["Mg", "8j", 0.1705, 0.1709, 0.806], ["Co", "2c", 0, 0, 0.5]], "relaxed_in": "r²SCAN", "starting_structure": "a calculated one from the Open Quantum Materials Database"}, "ground_state": {"method": "r²SCAN", "program": "dft", "energy_above_hull_meV_per_atom": 51}, "notes_on_the_results": {"notes": ["By their coarse meshes of k-points, the list's energies can be several meV off.", "Spins are parallel out to 5.62 Å, and opposed in all of the Co–Co pairs at 7.57 Å and in all at 8.62 Å. The spins form alternating (100) layers, 6.0 Å apart.", "This is the lowest state found from seven collinear starts. The list's distances and energies, per Co, are from rougher runs with fewer k-points, on the structure relaxed from parallel spins. With the full k-points, and relaxed only where that promised a gain, this state lies 21 meV per Co below parallel spins. Relaxing this order promised next to no gain, so its structure is the one to which the parallel start relaxed. The list leaves out further states, from +19.0 up."]}}